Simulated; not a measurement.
{"material": "amorphous Sb₂₀Ge₆Te₆₃Se₁₁", "family": "selector and phase-change alloys", "design": {"base": "Te", "second": "Sb", "second_percent": 20, "third": "Ge", "third_percent": 6, "fourth": "Se", "fourth_percent": 11}, "nominal_atomic_percent": {"Ge": 6.0, "Sb": 20.0, "Se": 11.0, "Te": 63.0}, "method": "One cell of this glass, which learned potentials quenched from the melt and DFT then relaxed. One cell's values scatter about the glass's. The melts were cooled under a load, which was chosen to bring six trial glasses near their measured densities. So fast a quench leaves more disorder than a real glass has, and the composition may really crystallise or unmix. VASP then calculated the cells in r²SCAN+rVV10 at one k-point, without spin. A cell counts as relaxed if no force is over 0.15 eV/Å. A learned potential proposes how the ions follow a strain or a field, and directions in which it slides are pinned. That can leave one cell's modulus a fifth too high. The moduli are Voigt's averages, an upper bound. Neighbours are counted within 0.4 Å of the sum of their covalent radii but not across four-membered rings, and their means are over the atoms. The mean bond length averages each kind of bond's median. The formation energy is from the elements' crystals and molecules, whose runs had their own cutoff and k-meshes, with no correction. The electrons' responses are plain r²SCAN's. The spectrum is of independent electrons on a finer mesh, with the empty bands raised by HSE06's shift. Tauc's line is fitted where α is 100,000 to 400,000 per cm. The index is at 1550 nm, from that spectrum alone. The index leaves out the defects' absorption, below the Tauc gap or under 0.25 eV in r²SCAN. A nearly gapless cell's index can be a fifth from the others'.", "check_against_measurements": {"summary": "Against measurements on chalcogenide films and glasses, this method's mean error, and its root-mean-square error in a change, were: density 3% low and 4% (32 cases, and 1 with no value); Young's modulus 14% low and 20% (32 cases); index 7% high and 11% (18 cases); dielectric constant κ 4% high and 24% (8 cases, and 2 with no value); Tauc gap 22% low and 29% (27 cases). Over amorphous materials of all sorts, they were 1% high and 2% for 50 bond lengths, and 1% high and 13% for 53 coordination numbers. Between like materials the Tauc gap did no better than predicting no change. There were too few cases to judge dielectric constant κ. No formation energy or thermal conductivity was compared.", "properties": {"density": {"bar": "met", "least_change_taken_as_resolved": "10%"}, "Young's modulus": {"bar": "missed, with an error in a change of 20%, against a bar of 13% and 44% for predicting no change", "least_change_taken_as_resolved": "22%"}, "refractive index": {"bar": "missed, with an error in a change of 11%, against a bar of 3.5% and 22% for predicting no change", "least_change_taken_as_resolved": "13%"}, "mean bond length": {"bar": "missed, with an error in a change of 2.7% among films, against a bar of 2% and 22% for predicting no change", "least_change_taken_as_resolved": "4%"}, "mean coordination number": {"bar": "missed, with an error in a change of 13% (15% among films), against a bar of 10% and 69% for predicting no change", "least_change_taken_as_resolved": "17%"}}, "failed": {"Tauc gap, between like materials": "an error in a change of 29%, against a bar of 9% and 24% for predicting no change"}}, "atoms_in_the_cell": {"Ge": 6, "Sb": 20, "Se": 11, "Te": 63}, "density_g_per_cm3": 5.745, "youngs_modulus_gpa": 21.682, "mean_coordination": 2.54, "mean_bond_length_angstrom": 2.813, "formation_energy_ev_per_atom": 0.015, "bulk_modulus_gpa": 17.684, "shear_modulus_gpa": 8.367, "failures": [], "structure_from_the_learned_potential": {"cubic_cell_side_angstrom": 14.942, "positions_angstrom": {"Ge": [[7.248, 4.045, 11.386], [1.797, 10.757, 3.162], [5.193, 0.77, 7.977], [9.737, 8.623, 9.886], [3.648, 11.16, 11.273], [9.189, 5.792, 14.405]], "Sb": [[11.013, 8.723, 6.532], [0.273, 9.935, 12.111], [10.271, 2.212, 13.649], [4.965, 5.62, 8.976], [4.449, 7.986, 4.036], [11.209, 12.995, 14.386], [7.777, 11.65, 9.533], [10.123, 11.79, 3.803], [9.775, 7.895, 2.547], [7.619, 14.346, 5.565], [14.49, 13.403, 10.212], [0.766, 3.872, 1.066], [2.194, 12.899, 6.908], [0.709, 6.343, 13.043], [9.971, 0.471, 2.579], [4.465, 9.363, 8.069], [13.704, 0.439, 6.859], [4.193, 3.259, 3.331], [3.673, 3.778, 12.737], [6.198, 0.024, 11.355]], "Se": [[10.103, 13.562, 5.743], [5.584, 5.467, 12.343], [8.513, 3.745, 0.417], [2.826, 5.629, 14.446], [4.312, 1.39, 10.237], [7.1, 3.987, 9.026], [14.068, 4.555, 14.132], [2.795, 8.655, 2.048], [7.093, 2.058, 12.724], [10.515, 10.617, 0.445], [10.145, 10.753, 8.828]], "Te": [[13.837, 1.894, 2.174], [14.028, 3.595, 5.392], [13.56, 7.412, 10.309], [12.632, 2.259, 8.924], [6.43, 9.884, 3.002], [1.163, 11.264, 9.332], [12.57, 0.498, 12.756], [8.252, 5.826, 3.776], [6.002, 5.929, 2.17], [1.577, 14.654, 12.222], [0.162, 13.306, 4.665], [11.333, 8.329, 11.98], [10.313, 2.253, 7.355], [4.662, 13.068, 8.635], [12.533, 13.088, 8.06], [13.517, 9.185, 8.143], [13.685, 9.702, 3.061], [4.07, 12.414, 2.424], [12.197, 13.547, 2.161], [11.302, 3.391, 4.992], [11.38, 6.671, 0.546], [11.913, 7.145, 4.378], [1.256, 0.415, 8.2], [6.07, 7.321, 6.977], [8.268, 9.758, 5.216], [2.353, 7.74, 9.309], [2.815, 9.89, 5.809], [0.16, 2.293, 11.257], [4.0, 14.264, 4.87], [0.425, 7.343, 6.495], [5.72, 3.561, 5.703], [10.004, 6.703, 8.156], [14.05, 5.1, 7.708], [3.57, 1.355, 0.5], [7.446, 7.704, 0.058], [10.445, 0.176, 10.862], [0.093, 0.673, 14.568], [5.879, 1.359, 2.151], [14.917, 11.535, 1.249], [12.945, 11.611, 11.926], [1.923, 14.086, 1.384], [2.002, 11.925, 13.308], [9.453, 5.399, 11.803], [3.372, 8.491, 11.823], [11.312, 2.954, 1.381], [8.937, 0.004, 14.921], [9.032, 9.696, 13.463], [8.111, 2.08, 4.446], [2.29, 1.477, 4.601], [7.284, 8.915, 10.674], [7.863, 0.13, 8.473], [13.307, 11.375, 5.507], [6.435, 11.53, 6.817], [5.089, 13.938, 13.823], [1.997, 5.591, 4.674], [5.945, 11.419, 12.99], [14.773, 8.545, 14.58], [4.483, 10.12, 0.389], [7.888, 13.111, 2.699], [0.228, 6.187, 2.545], [3.366, 3.991, 7.317], [9.07, 13.013, 12.054], [1.848, 4.357, 10.561]]}}, "structure_relaxed_by_dft": {"cubic_cell_side_angstrom": 15.044, "positions_angstrom": {"Ge": [[7.268, 4.134, 11.519], [2.088, 10.803, 3.16], [5.207, 0.248, 8.036], [9.652, 8.729, 9.868], [3.329, 11.179, 11.358], [9.262, 5.862, 14.434]], "Sb": [[11.08, 8.865, 6.56], [0.133, 9.787, 12.39], [10.551, 2.404, 13.945], [5.023, 5.634, 9.022], [4.599, 8.003, 3.919], [11.264, 13.091, 14.245], [7.741, 11.855, 9.535], [10.521, 11.863, 3.693], [9.743, 8.077, 2.311], [7.858, 14.245, 5.486], [14.613, 13.331, 10.594], [0.704, 3.699, 1.088], [2.027, 12.875, 7.119], [0.609, 6.253, 13.229], [10.215, 0.367, 2.653], [4.582, 9.304, 8.027], [13.694, 0.485, 7.163], [4.294, 3.077, 3.652], [3.739, 3.842, 12.848], [6.208, 0.224, 11.366]], "Se": [[10.375, 13.568, 5.697], [5.592, 5.62, 12.38], [8.631, 3.822, 0.402], [2.764, 5.599, 14.573], [4.439, 1.559, 10.002], [7.212, 4.06, 9.144], [14.103, 4.43, 14.261], [2.955, 8.753, 1.978], [6.978, 2.184, 12.898], [10.515, 10.771, 0.299], [10.136, 10.873, 8.91]], "Te": [[13.859, 1.936, 2.443], [14.029, 3.655, 5.366], [13.414, 7.385, 10.272], [12.476, 2.46, 9.031], [6.496, 9.972, 2.907], [1.068, 11.082, 9.53], [12.694, 0.509, 12.741], [8.355, 6.008, 3.699], [6.014, 5.861, 2.234], [1.897, 0.74, 12.471], [0.07, 13.486, 4.847], [11.291, 8.362, 11.959], [10.338, 2.293, 7.218], [4.401, 12.841, 9.166], [12.725, 13.214, 8.478], [13.645, 9.219, 8.23], [13.865, 9.882, 2.931], [4.167, 12.645, 2.536], [12.368, 13.516, 2.073], [11.34, 4.139, 5.324], [11.447, 6.804, 0.428], [11.914, 7.374, 4.288], [1.204, 0.334, 8.389], [6.177, 7.207, 6.97], [8.174, 9.857, 5.198], [2.387, 7.687, 9.278], [2.874, 9.918, 5.838], [0.143, 2.42, 11.142], [4.102, 14.186, 5.195], [0.605, 7.313, 6.444], [5.729, 3.075, 6.108], [10.083, 6.803, 8.127], [14.484, 5.034, 7.737], [3.819, 1.478, 0.569], [7.511, 7.768, 15.017], [10.466, 0.347, 10.952], [0.119, 0.793, 14.676], [6.085, 1.4, 2.307], [0.355, 11.638, 1.212], [12.834, 11.431, 11.937], [2.12, 14.257, 1.405], [1.6, 12.05, 13.256], [9.512, 5.455, 11.846], [3.255, 8.476, 11.853], [11.405, 3.077, 1.631], [9.145, 0.176, 0.026], [8.918, 9.825, 13.49], [8.215, 1.923, 4.632], [2.346, 1.172, 4.746], [7.222, 8.998, 10.713], [7.912, 14.942, 8.415], [13.438, 11.334, 5.354], [6.499, 11.407, 6.846], [4.853, 14.142, 13.66], [2.053, 5.651, 4.587], [5.694, 11.603, 12.844], [15.042, 8.441, 14.962], [4.54, 10.288, 0.122], [8.199, 13.122, 2.596], [0.142, 6.139, 2.512], [3.319, 4.132, 7.28], [9.068, 13.209, 12.113], [1.882, 4.544, 10.682]]}}, "run_times": ["melt and quench on a learned NEP in LAMMPS, and an anneal on PET-MAD-S 1.6, 6 runs (100 atoms): 886 to 927 s each on 4 vCPUs (AMD EPYC).", "r²SCAN+rVV10 relaxation in VASP, 5 runs (100 atoms): 1,201 to 2,676 s each on 16 vCPUs (AMD EPYC, Intel Xeon).", "r²SCAN response to a field in VASP, with no result, 3 runs: 110 to 160 s each on 16 vCPUs (AMD EPYC, Intel Xeon).", "r²SCAN+rVV10 elastic constants in VASP, 5 runs (100 atoms): 1,001 to 1,912 s each on 16 vCPUs (AMD EPYC, Intel Xeon).", "HSE06 levels in VASP, 4 runs (100 atoms): 211 to 272 s each on 16 vCPUs (AMD EPYC, Intel Xeon).", "r²SCAN optical spectrum in VASP, 4 runs (100 atoms): 584 to 892 s each on 16 vCPUs (AMD EPYC, Intel Xeon).", "r²SCAN response to a field in VASP (100 atoms): 1,966 s on 16 vCPUs (Intel Xeon).", "r²SCAN+rVV10 force constants in VASP (100 atoms): 1,069 s on 16 vCPUs (Intel Xeon)."]}